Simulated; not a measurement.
{"formula": "Na2MnF5", "space_group": "P2_1/c", "property": "Bader charges", "method": {"name": "r²SCAN+U (U = 1.7 eV on Mn), with Bader's analysis of the density", "program": "our DFT code", "known_error": "In our tests on over 100 crystals, our DFT code's and VASP's mean charges of an element differed by 0.01 e in the median, and by about 0.3 e at most, in perchlorates, where our DFT code's match a calculation with all the electrons."}, "notes": ["Sites are numbered by element in the order of the structure's list, and are given only where an element's atoms differ by 0.05 e or more.", "A Bader charge is not an oxidation state: in a salt it's usually smaller, and in an alloy it also counts how the atoms share the space.", "Our own script averages the atoms' charges, and gives any maximum of the density on a bond between two like atoms of a non-metal or metalloid to those atoms.", "The remaining notes are on the crystal's structure and ground state.", "In our tests on five chlorides and bromides, the gap in r²SCAN with a U was up to 1.5 eV too narrow. We have tested no fluoride, whose gap may be several eV too narrow.", "r²SCAN+U can choose the wrong magnetic order, or give one to a crystal that really has none."], "structure": {"cell": {"a": 7.704, "b": 5.21, "c": 10.801, "beta": 108.87}, "sites": [["Na", "4e", 0.1503, 0.0145, 0.3698], ["Na", "4e", 0.3443, 0.5637, 0.182], ["Mn", "2a", 0, 0, 0], ["Mn", "2b", 0.5, 0, 0], ["F", "4e", 0.0504, 0.6501, 0.6675], ["F", "4e", 0.11, 0.1973, 0.5728], ["F", "4e", 0.2503, 0.6709, 0.5027], ["F", "4e", 0.3787, 0.2147, 0.8615], ["F", "4e", 0.4957, 0.749, 0.8767]], "relaxed_in": "r²SCAN+U (U = 1.7 eV on Mn)", "starting_structure": "a calculated one from the Materials Project"}, "values": {"mean_charges_e": {"Na": 0.91, "Mn": 2.04, "F": -0.77}, "charges_of_unlike_sites_e": {"F1": -0.77, "F2": -0.75, "F3": -0.83, "F4": -0.76, "F5": -0.76}, "mean_basin_volumes_Å3": {"Na": 8.4, "Mn": 7.6, "F": 15.6}}, "ground_state": {"method": "r²SCAN+U", "program": "our DFT code", "energy_above_hull_meV_per_atom": 0, "magnetic_order": "antiferromagnetic"}, "run_times": {"this_property": ["Our DFT code, r²SCAN+U single point with Bader charges (32 atoms, 96 k-points, spin-polarised): 90 s on 16 vCPUs (AMD EPYC)."]}}